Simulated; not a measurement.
{"formula": "Sr5PtAg2", "space_group": "C2/c", "property": "Bader charges", "method": {"name": "r²SCAN, with Bader's analysis of the density", "program": "our DFT code", "known_error": "In our tests on over 100 crystals, our DFT code's and VASP's mean charges of an element differed by 0.01 e in the median, and by about 0.3 e at most, in perchlorates, where our DFT code's match a calculation with all the electrons."}, "notes": ["Sites are numbered by element in the order of the structure's list, and are given only where an element's atoms differ by 0.05 e or more.", "A Bader charge is not an oxidation state: in a salt it's usually smaller, and in an alloy it also counts how the atoms share the space.", "Our own script averages the atoms' charges, and gives any maximum of the density on a bond between two like atoms of a non-metal or metalloid to those atoms.", "Electrons between the atoms, as in an electride, count as an atom's unless the density has a maximum there.", "The values leave out spin–orbit coupling."], "values": {"mean_charges_e": {"Sr": 1.19, "Pt": -2.12, "Ag": -1.91}, "charges_of_unlike_sites_e": {"Sr1": 1.08, "Sr2": 1.18, "Sr3": 1.25}, "mean_basin_volumes_Å3": {"Sr": 26.3, "Pt": 47.3, "Ag": 56.0}}, "structure": {"cell": {"a": 18.424, "b": 7.575, "c": 8.415, "beta": 97.77}, "sites": [["Sr", "4e", 0, 0.0746, 0.25], ["Sr", "8f", 0.0961, 0.3885, 0.9235], ["Sr", "8f", 0.217, 0.0764, 0.3056], ["Pt", "4c", 0.25, 0.25, 0], ["Ag", "8f", 0.1002, 0.2085, 0.5713]], "relaxed_in": "r²SCAN", "starting_structure": "a calculated one from the Alexandria database"}, "ground_state": {"method": "r²SCAN", "program": "our DFT code", "energy_above_hull_meV_per_atom": 40, "magnetic_order": "none"}, "run_times": {"this_property": ["Our DFT code, r²SCAN single point with Bader charges (16 atoms, 162 k-points): 46 s on 16 vCPUs (Intel Xeon)."]}}